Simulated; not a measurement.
{"formula": "SrSiO3", "space_group": "Pm-3m", "property": "point defect", "of": {"defect": "P on Si's site"}, "method": {"name": "DD-RSH-CAM supercell at one k-point, with the atoms held where r²SCAN left them after a search in PBEsol, and corrected for its size", "program": "VASP 6.6.1, with our DFT code for the band gap and the permittivities, and pydefect 0.10.1 for the correction", "known_error": "Seventeen donors' levels were 0.19 eV from measured ones on average, but the six deeper than 0.1 eV were 0.4 off and the worst 1.7."}, "notes": ["Charges from +1 to −1 were calculated, in a supercell of 80 atoms whose images lie 10.3 Å apart. There, at one mean-value k-point, away from Γ, VASP relaxed ten defect structures with PBEsol, and then, with r²SCAN, the best at each charge that the defect held. A relaxation stops, often at its first step in the second functional, once it is predicted to gain under 4 meV more in the first or 8 meV in the second, and that gain is counted. One that runs out of steps may have up to 50 meV left. The size correction (after Kumagai and Oba) uses a static permittivity of 21.", "Only the nearest neighbours are listed, so longer bonds may be left out.", "In our tests on nine oxides of Zn, Cd or main-group metals, DD-RSH-CAM's gap was always wider than the measured one, by 0.7 eV on average. So this gap may be too wide, and levels may lie nearer one edge or both than is given.", "The remaining notes are on the crystal's structure and ground state.", "The gap in r²SCAN is typically 20 to 30% too narrow, by our tests."], "caution": "Some of these results are doubtful; see the notes after them.", "structure": {"cell": {"a": 3.658}, "sites": [["Sr", "1a", 0, 0, 0], ["Si", "1b", 0.5, 0.5, 0.5], ["O", "3c", 0, 0.5, 0.5]], "relaxed_in": "r²SCAN", "starting_structure": "a calculated one from the Materials Project"}, "values": {"host_band_gap_eV": 6.14, "stable_charges": [1, -1], "transition_levels": [{"charges": "+1/-1", "above_valence_band_eV": 4.53, "below_conduction_band_eV": 1.61}]}, "ground_state": {"method": "r²SCAN", "program": "our DFT code", "energy_above_hull_meV_per_atom": 278, "magnetic_order": "none"}, "notes_on_the_results": {"notes": ["VASP then ran DD-RSH-CAM on three of the defect's structures and on the perfect cell, with the atoms held. Those are the states that were stable in r²SCAN or might become so, and the hybrid hasn't tested any other charge. The valence-band top is the perfect cell's highest level, moved by r²SCAN's step from its k-point to the true top, and the gap of 6.1 eV is DD-RSH-CAM's by our DFT code. DD-RSH-CAM's share of exact exchange falls from 100% at short range to 27% at long range, which is the inverse of the crystal's electronic permittivity, and is half way between at 0.3 Å.", "As the Fermi level rises through the gap, the defect's charge goes from +1 to −1. (+1/−1) lies 4.53 eV above the valence-band top and 1.61 eV below the conduction-band bottom. It takes more than one electron at once (negative U), and there the charge 0 lies 0.11 eV higher.", "Counting from the valence-band top, the study from r²SCAN's energies, in HSE06's gap of 4.7 eV, has (+1/−1) at 3.71 eV. That puts (+1/−1) 1.00 eV below HSE06's conduction-band bottom.", "At a charge of +1, it has 6 O at 1.75 Å, where Si had 6 O at 1.83 Å. At a charge of −1, it has 3 O at 1.71 Å, where Si had 6 O at 1.83 Å (of which 3 O are now 2.29 Å away), and lies 0.3 Å off the site.", "At a charge of 0, DD-RSH-CAM leaves a force of 0.9 eV/Å, net of any in the perfect cell, on an atom of a localised state that misses being stable by 0.11 eV, so that state might gain up to some tenths of an eV by relaxing.", "The remaining notes are on the crystal's structure and ground state.", "The crystal lies 278 meV per atom above another structure of this formula, a measured one (COD 2006166) in space group C2/c."]}, "run_times": {"this_property": ["Our DFT code, r²SCAN DFPT permittivity and Born charges with their ground state (5 atoms, 256 k-points, further k-points of its own for the field's response): 7 s on 4 vCPUs (Intel Xeon Platinum 8259CL).", "Our DFT code, RPA@r²SCAN dielectric matrix at one q-point with its ground state (5 atoms, 3×3×3 k-mesh, 439 empty bands, 150 eV screening cutoff): 4 s on 4 vCPUs (AMD EPYC).", "Our DFT code, DD-RSH-CAM single point (5 atoms, 5×5×5 k-mesh): 7 s on 16 vCPUs (AMD EPYC).", "Our DFT code, DD-RSH-CAM's screened stand-in single point with band energies (5 atoms, 5×5×5 k-mesh, bands at 1 k-point): 9 s on 16 vCPUs (AMD EPYC).", "Our DFT code, r²SCAN single point (5 atoms, 256 k-points): 5 s on 4 vCPUs (Intel Xeon Platinum 8259CL).", "Our DFT code, HSE06 single point with band energies (5 atoms, 5×5×5 k-mesh, bands at 1 k-point): 6 s on 16 vCPUs (AMD EPYC).", "Our DFT code, r²SCAN single point with band energies (5 atoms, 500 k-points, bands at 4 k-points): 5 s on 4 vCPUs (AMD EPYC).", "Our DFT code, r²SCAN DFPT Γ-point phonons, permittivity and Born charges with their ground state (5 atoms, 256 k-points, further k-points of its own for the field's response): 11 s on 4 vCPUs (AMD EPYC).", "pydefect, finite-size charge corrections, 11 runs: 2 to 3 s each on 4 vCPUs (Intel Xeon), summing to 23 s.", "Its runs, timed or not, include those on the perfect crystal, and the semilocal search for the defect's structures."]}}